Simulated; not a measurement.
{"formula": "Zn2SnO4", "space_group": "Imma", "property": "point defect", "of": {"defect": "Sn on Zn's site", "site": ["Zn", "4c", 0.25, 0.25, 0.25]}, "method": {"name": "HSE06 supercell at one k-point, with the atoms held where r²SCAN left them after a search in PBEsol, and corrected for its size", "program": "VASP 6.6.1, with our DFT code for the band gap and the permittivities, and pydefect 0.10.1 for the correction", "known_error": "This sort of defect wasn't checked systematically, but donors' levels deeper than 0.1 eV were 0.3 eV from measured ones on average, and anion vacancies' 0.5 eV."}, "notes": ["Charges from +2 to 0 were calculated, in a supercell of 84 atoms whose images lie 10.5 Å apart. There, at one mean-value k-point, away from Γ, VASP relaxed nine defect structures with PBEsol, and then, with r²SCAN, the best at each charge that the defect held. A relaxation stops, often at its first step in the second functional, once it is predicted to gain under 4 meV more in the first or 8 meV in the second, and that gain is counted. One that runs out of steps may have up to 50 meV left. The size correction (after Kumagai and Oba) uses a static permittivity of 10.7 to 11.2 by axis. Of two sites it is on the one that is lowest at a charge of +2, by 0.85 eV in PBEsol. Its other charges were started only there, and on another site its levels may differ.", "Only the nearest neighbours are listed, so longer bonds may be left out.", "The remaining notes are on the crystal's structure and ground state.", "The gap of an oxide of Zn, Cd, In or tetravalent Sn in r²SCAN is often half the real one."], "caution": "Some of these results are doubtful; see the notes after them.", "values": {"host_band_gap_eV": 2.82, "stable_charges": [2, 1, 0], "further_charges_may_be_stable": true, "transition_levels": [{"charges": "+2/+1", "above_valence_band_eV": 2.71, "below_conduction_band_eV": 0.11, "kind": "shallow donor"}, {"charges": "+1/0", "above_valence_band_eV": 2.79, "below_conduction_band_eV": 0.03, "kind": "shallow donor"}]}, "structure": {"cell": {"a": 5.996, "b": 6.236, "c": 8.672}, "sites": [["Zn", "4c", 0.25, 0.25, 0.25], ["Zn", "4e", 0, 0.25, 0.641], ["Sn", "4a", 0, 0, 0], ["O", "8h", 0, 0.0168, 0.2348], ["O", "8i", 0.2332, 0.25, 0.0008]], "relaxed_in": "r²SCAN", "starting_structure": "a calculated one from the Materials Project"}, "ground_state": {"method": "r²SCAN", "program": "our DFT code", "energy_above_hull_meV_per_atom": 19, "magnetic_order": "none"}, "notes_on_the_results": {"notes": ["VASP then ran HSE06 on two of the defect's structures and on the perfect cell, with the atoms held. Those are the states that were stable in r²SCAN or might become so, and the hybrid hasn't tested any other charge. The valence-band top is the perfect cell's highest level, moved by r²SCAN's step from its k-point to the true top, and the gap of 2.8 eV is HSE06's by our DFT code. These values leave out spin–orbit coupling, which hardly changes the ground state's gap.", "As the Fermi level rises through the gap, the defect's charge goes from +2 to +1, then 0. (+2/+1) is shallow: no deeper state of its electron was found, and a hydrogen-like model with a calculated band mass of 0.25 free-electron masses binds it by roughly 0.11 eV. (+1/0) is shallow: no deeper state of its electron was found, and a hydrogen-like model with a calculated band mass of 0.25 free-electron masses binds it by roughly 0.029 eV. No negative state was found to be stable in the gap.", "Counting from the valence-band top, the study from r²SCAN's energies, in the same gap, has (+2/+1) shallow, about 0.11 eV from the conduction-band bottom by a hydrogen-like model; (+1/0) shallow, about 0.029 eV from the conduction-band bottom by a hydrogen-like model.", "At a charge of +2, it has 6 O at 2.05 to 2.10 Å, where Zn had 6 O at 2.09 to 2.16 Å.", "No run was made at a negative charge, since the search stops where PBEsol shows no level of the defect's own for more electrons, so such a state isn't ruled out.", "A shallow level's depth isn't the hybrid's own, since the model takes its mass and permittivity from the study in r²SCAN. HSE06 often makes so wide a gap too narrow, by a few tenths of an eV or, in the widest, by over 2 eV, so levels may lie further from one edge or both than is given, and one just inside the true gap may be missed.", "The remaining notes are on the crystal's structure and ground state.", "Learned potentials relaxed some other structures of this formula and put them higher, and DFT didn't calculate them, so one may still be lower."]}, "run_times": {"this_property": ["Our DFT code, r²SCAN single point (14 atoms, 4×4×4 k-mesh): 7 s on 4 vCPUs (AMD EPYC).", "Our DFT code, HSE06 single point (14 atoms, 4×4×4 k-mesh): 36 s on 16 vCPUs (AMD EPYC).", "Our DFT code, r²SCAN single point with band energies (14 atoms, 5×5×5 k-mesh, bands at 4 k-points): 9 s on 4 vCPUs (AMD EPYC).", "Our DFT code, r²SCAN DFPT Γ-point phonons, permittivity and Born charges with their ground state (14 atoms, 5×5×5 k-mesh, further k-points of its own for the field's response): 59 s on 16 vCPUs (AMD EPYC).", "pydefect, finite-size charge corrections, 9 runs: 2 to 3 s each on 4 vCPUs (AMD EPYC), summing to 21 s.", "Its runs, timed or not, include those on the perfect crystal, and the semilocal search for the defect's structures."]}}